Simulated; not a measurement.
{"material": "amorphous Zr₅₀Pb₂₅Ti₂₅ oxide", "nominal_atomic_percent": {"O": 63.64, "Pb": 9.09, "Ti": 9.09, "Zr": 18.18}, "how_its_cells_were_made": "The learned potential PET-MAD-S 1.6 cooled 6 melts of about 99 atoms (starting temperature 3900 to 4300 K) at 85 to 95 K/ps, with its pressure corrected to DFT's, to 45% of their starting temperature, and then to 300 K in a few ps. VASP, in r²SCAN+rVV10 without spin, then relaxed each glass's atoms and volume at 0 K. Springs kept the hot anions from pairing. So fast a quench leaves more disorder than a real glass has, and the composition may really crystallise or unmix.", "cell": "Number 6 of 6. One cell's values scatter about the glass's.", "atoms_in_the_cell": {"O": 63, "Pb": 9, "Ti": 9, "Zr": 18}, "structure": {"method": "A learned potential's quench, last relaxed in r²SCAN+rVV10 by our DFT code.", "cubic_cell_side_angstrom": 11.302, "positions_angstrom": {"O": [[8.57, 2.28, 9.4], [2.96, 6.56, 0.12], [2.1, 7.48, 2.65], [10.24, 7.7, 7.77], [0.33, 2.65, 1.6], [3.67, 3.56, 2.57], [5.97, 0.56, 3.58], [0.37, 2.27, 8.32], [7.24, 3.1, 4.26], [0.8, 0.99, 5.68], [10.3, 10.1, 6.62], [0.05, 0.37, 2.96], [3.65, 3.41, 11.07], [6.19, 8.84, 3.76], [8.05, 2.48, 6.64], [6.13, 8.33, 10.39], [7.79, 8.23, 1.52], [7.05, 0.28, 8.12], [9.22, 5.45, 8.27], [8.19, 11.19, 5.5], [1.38, 10.29, 8.34], [4.06, 5.91, 3.99], [5.54, 4.96, 1.55], [9.32, 8.85, 9.98], [0.07, 6.68, 4.96], [0.8, 8.67, 10.26], [5.52, 5.69, 10.46], [2.15, 3.83, 5.74], [9.9, 9.34, 3.66], [3.58, 10.23, 3.86], [10.49, 3.61, 10.54], [4.87, 5.13, 6.58], [8.81, 5.17, 5.56], [11.08, 7.88, 1.55], [1.03, 9.75, 4.42], [6.69, 4.04, 9.02], [3.86, 3.92, 8.54], [1.82, 4.78, 1.49], [3.94, 6.75, 8.83], [9.75, 1.62, 4.51], [2.75, 1.86, 7.39], [5.62, 1.91, 9.94], [6.65, 6.66, 7.99], [3.41, 9.01, 10.77], [9.67, 3.74, 3.24], [7.89, 5.63, 2.42], [7.8, 9.07, 7.62], [1.82, 10.06, 1.17], [5.07, 7.41, 1.25], [1.02, 5.63, 7.48], [2.18, 1.39, 10.76], [5.95, 2.45, 1.64], [3.15, 1.17, 2.28], [8.36, 6.3, 10.56], [5.55, 2.17, 7.18], [10.75, 3.67, 6.16], [4.75, 2.44, 4.78], [8.82, 1.84, 1.71], [0.01, 11.18, 10.49], [3.73, 11.26, 9.16], [9.67, 0.02, 8.62], [7.64, 4.08, 0.3], [5.44, 10.91, 6.0]], "Pb": [[5.55, 9.78, 8.22], [10.87, 4.89, 1.33], [8.19, 7.83, 3.78], [2.08, 5.23, 9.43], [5.91, 9.5, 1.18], [6.16, 5.6, 4.78], [2.49, 6.3, 5.75], [9.67, 9.58, 0.8], [2.54, 10.95, 6.57]], "Ti": [[4.46, 7.48, 10.53], [0.91, 2.57, 6.58], [5.41, 5.53, 8.44], [6.92, 2.11, 8.52], [8.52, 10.68, 7.24], [5.31, 10.3, 4.3], [9.05, 3.41, 5.3], [4.71, 2.06, 2.94], [10.28, 1.97, 2.71]], "Zr": [[3.6, 1.95, 9.39], [7.75, 3.54, 2.31], [3.95, 3.3, 6.46], [10.53, 1.57, 9.72], [8.76, 4.33, 9.84], [8.45, 7.42, 8.82], [10.83, 9.51, 8.72], [1.94, 10.92, 2.91], [1.7, 8.05, 0.65], [2.3, 2.8, 1.19], [3.67, 5.72, 2.08], [10.52, 5.85, 6.7], [5.66, 3.7, 11.11], [2.06, 10.59, 10.26], [6.61, 1.42, 5.53], [6.96, 6.42, 0.8], [10.41, 10.98, 4.82], [0.33, 8.06, 3.57]]}}, "density": {"method": "The volume that VASP's r²SCAN+rVV10 gave after the learned potential's quench.", "known_error": "It was 4% from the measured density (root mean square) in 45 oxide glasses and dense films.", "g_per_cm3": 5.69}, "thermal_conductivity": {"method": "Calculated by the harmonic theory of Allen and Feldman, in r²SCAN+rVV10 without spin, by our plane-wave PAW DFT code. That relaxed the cell's atoms again at its volume, to 0.003 eV/Å, and found its force constants by perturbation theory, at 500 eV and Γ. They were interpolated to 4×4×4 wavevectors, with the long-ranged forces of the Born charges. A mode's diffusivity sums its couplings to the others by the heat flux, and we gave that sum's delta function a Gaussian's standard deviation of 1.1 meV, which is four spacings of the lower half of the modes. The modes have Bose–Einstein statistics, and the structure is frozen at every temperature. Anharmonicity, the long free paths of sound waves, any electrons' heat and a film's interfaces are left out.", "known_error": "It usually reads low, and it failed its check on films. For about 55 bulk oxide glasses at room temperature, it gave a median 0.8 of the measured value, and 0.65 to 1.1 for eight in ten. About a quarter of those were measured as diffusivities, which we multiplied by our own heat capacities. For 19 oxide and nitride films the median was 0.8 too, but that range was 0.5 to 1.6, and it predicted the changes between one laboratory's films no better than assuming none. In–Zn and In–Ga–Zn oxides read 0.45 to 0.75, and no oxide of Hf or Zr could be checked. Other temperatures are nearly unchecked, and the cold values can be much lower still, as Si₃N₄'s was at 100 K.", "at_300_k_w_per_m_k": 0.773, "along_x_y_and_z_at_300_k_w_per_m_k": [0.846, 0.753, 0.719], "by_temperature_w_per_m_k": {"100 K": 0.372, "150 K": 0.525, "200 K": 0.637, "250 K": 0.717, "300 K": 0.773, "400 K": 0.842, "500 K": 0.88, "600 K": 0.903}}, "dielectric_response": {"method": "Perturbation theory in r²SCAN+rVV10 by our DFT code, on a shifted 2×2×2 mesh, with the ions' part from the harmonic modes at Γ. One soft mode can dominate that part in a cell.", "known_error": "These weren't themselves checked against measurements. In 356 oxide cells both constants were a median 2% above those of a method in VASP, whose static constant erred by about 25% against measured oxides. That one was 1.6 to 1.8 times too high for five of nine films with much La or Zr, and only 0.4 to 0.6 of the four highest measured constants, those of Nb₂O₅, SrTa₂O₆, LaLuO₃ and a bismuth borate.", "electronic_dielectric_constant": 4.7, "static_dielectric_constant": 25.1, "mean_born_charges_e": {"O": -2.59, "Pb": 3.09, "Ti": 4.74, "Zr": 5.15}}, "run_times": ["r²SCAN+rVV10 relaxation, perturbation theory with a field and Allen–Feldman sums in our DFT code (99 atoms): 647 s on 16 vCPUs (AMD EPYC)."]}